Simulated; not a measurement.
{"series": "The residual resistivity of Cu (fcc) with Pd on sites of Cu", "what_changes": "their number", "about": "These values are gathered from the members' own records, and the series may have further members that aren't given here. A pair of members is compared in the methods that have both. The methods disagree on it if two put it in opposite orders, each by more than any stated margin, and it's otherwise too close to tell if one is within that margin. Signs are counted likewise. A percentage is null where the mean size is within the margin. Agreement between methods doesn't show that they're right.", "quantities": [{"quantity": "the residual resistivity, in µΩ·cm", "methods_and_checks": ["The Kubo–Greenwood formula on plane-wave DFT in VASP, with our own extrapolation from an added scattering rate η to none, in three random supercells of about 200 sites, with their atoms at rest after relaxations by a learned potential and then PBEsol. The cells' scatter leaves a value unsure by several per cent or more, in all the methods alike, so close members' order is unsure. We didn't calculate whether a crystal would hold so much disorder. We compared about 680 of our results with about 3 defects for each 100 sites, in PBEsol, with the dilute limit by another method and program, which they needn't match exactly. In hosts with ample carriers, about 530 defects with no spin gave a median of 0.99 times that limit, with four fifths between 0.78 and 1.22 times, and all between 0.3 and 2.5. Another 70 weak scatterers, whose limit is under 5 µΩ·cm, gave 0.8 to 2.3 times, and 34 that were run with spin 0.2 to 1.9. In semimetals and other hosts with few carriers, 46 gave 0.1 to 3.3 times. That leaves out the cases that we call unresolved and ten whose guests lay in another place, and no larger amount was compared. The functionals share these errors, so their spread is no bound on them. This method narrowly passed its lab check on crystals. r²SCAN (or PBEsol, for three with moments) was off by a factor of 1.32 on average, where our limit for passing is 1.35, against the measured residual resistivities of 21 crystals with 2 to 26% of vacancies or solutes. It gave 0.6 to 1.3 times the measured value, but 3.5 times for one nitride whose perfect crystal is unstable. It put in the right order all ten pairs that differ only in amount, and whose measured values differ by over 20%. None had interstitials or exchanged atoms, and none was of NiAl, TiN, Ru, Mo, Rh or Ir."], "members": [{"member": "5.8 for each 100 of all its sites", "r²SCAN": 4.1, "PBEsol": 4.3, "LDA": 4.4}, {"member": "25.0 for each 100 of all its sites", "r²SCAN": 12.4, "PBEsol": 12.9, "LDA": 13.2}], "agreement": {"margin": 2.0, "all methods": {"on_each_member's_sign": {"agree": 2, "disagree": 0}, "on_each_pair's_order": {"agree": 1, "disagree": 0}}, "PBEsol against r²SCAN": {"on_each_member's_sign": {"agree": 2, "disagree": 0}, "on_each_pair's_order": {"agree": 1, "disagree": 0}, "mean_difference": 0.35, "mean_absolute_difference_as_percent_of_the_mean_size": 4.2, "mean_absolute_difference_in_changes_between_members_as_percent_of_their_mean_size": 3.6}, "LDA against r²SCAN": {"on_each_member's_sign": {"agree": 2, "disagree": 0}, "on_each_pair's_order": {"agree": 1, "disagree": 0}, "mean_difference": 0.55, "mean_absolute_difference_as_percent_of_the_mean_size": 6.7, "mean_absolute_difference_in_changes_between_members_as_percent_of_their_mean_size": 6.0}}}]}